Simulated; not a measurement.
{"formula": "Ta4ZnGeC2", "space_group": "P-6m2", "property": "electric field gradients and quadrupole couplings", "method": {"name": "r²SCAN", "program": "dft", "known_error": "In our tests on 74 crystals, 83 quadrupole couplings of various elements lay typically 10% from the measured ones, and within 25% four times in five, though small ones can be far off."}, "notes": ["The gradients are for atoms at rest. Vzz is the tensor's principal value of largest size. A coupling is the size of eQVzz/h, for the isotope's tabulated quadrupole moment Q (Stone, IAEA, INDC(NDS)-0833, 2021). A site's number counts its element's sites in the structure's order.", "Spin–orbit coupling is left out, which can move the gradients at and beside Ta. In our tests it moved some heavy elements' by next to nothing, and Bi's in Bi₂Se₃ by over half."], "caution": "Some of these results are doubtful; see the notes after them.", "structure": {"cell": {"a": 3.18, "c": 12.972}, "sites": [["Ta", "2g", 0, 0, 0.3488], ["Ta", "2h", "1/3", "2/3", 0.1663], ["Zn", "1a", 0, 0, 0], ["Ge", "1d", "1/3", "2/3", 0.5], ["C", "2i", "2/3", "1/3", 0.2557]], "relaxed_in": "r²SCAN", "starting_structure": "a calculated one from the Open Quantum Materials Database"}, "values": {"sites": {"Ta1": {"Vzz_1e21_V_per_m2": 1.68, "asymmetry": 0.0, "isotope": "181Ta", "quadrupole_coupling_size_MHz": 129, "highest_NQR_line_MHz": 27.6}, "Ta2": {"Vzz_1e21_V_per_m2": 7.35, "asymmetry": 0.0, "isotope": "181Ta", "quadrupole_coupling_size_MHz": 563, "highest_NQR_line_MHz": 121}, "Zn": {"Vzz_1e21_V_per_m2": -8.55, "asymmetry": 0.0, "Vzz_axis": "along c", "isotope": "67Zn", "quadrupole_coupling_size_MHz": 25.2, "highest_NQR_line_MHz": 7.57}, "Ge": {"Vzz_1e21_V_per_m2": -11.4, "asymmetry": 0.0, "isotope": "73Ge", "quadrupole_coupling_size_MHz": 54.2, "highest_NQR_line_MHz": 9.04}, "C": {"Vzz_1e21_V_per_m2": 0.05, "asymmetry": 0.0}}}, "ground_state": {"method": "r²SCAN", "program": "dft", "energy_above_hull_meV_per_atom": 69, "magnetic_order": "none"}, "notes_on_the_results": {"notes": ["At Ta1, Ta2, Ge and C, a coarser mesh of k-points may change the gradient by up to a quarter, or by 0.04 × 10²¹ V/m² where it is small."]}, "run_times": {"this_property": ["r²SCAN single point with electric field gradients (8 atoms, 4,732 k-points): 19 s on 16 vCPUs (AMD EPYC).", "r²SCAN single point with electric field gradients (8 atoms, 2,000 k-points): 34 s on 4 vCPUs (AMD EPYC).", "Together these used 7.3 vCPU-minutes."]}}